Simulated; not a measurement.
{"formula": "Cu2AgIn", "space_group": "Fm-3m", "property": "relaxed structure and formation energy", "method": {"name": "r²SCAN", "program": "dft", "known_error": "On alloys and other crystals with few anions or none in our tests, it missed measured formation enthalpies by 0.05 eV per atom and volumes by 1.5% on average. Its competing phases and elements may have used any of our builds. Put on one zero, their energies agreed within 0.13 meV per atom in nine of ten, but about one magnetic run in fifty ended in another state."}, "notes": ["A learned potential took the relaxation's first steps, and DFT finished it. No distortion of lower symmetry was looked for, except any that an order of spins or orbitals brings, so the crystal may be unstable against one.", "The hull is built from a list of measured and predicted phases of these elements, in the same method. Most of those were relaxed by a learned potential and then loosely by DFT, which in a few left the potential's cell as it was.", "In our tests the cohesive energies of 22 transition metals missed by 0.4 eV per atom on average, and a compound carries its elements' errors in proportion.", "The states at the Fermi level are averaged over about 0.1 eV.", "The formation energy is relative to fcc Cu, fcc Ag and tetragonal In.", "Our list of phases has no other structure of this formula, so none was compared."], "values": {"formation_energy_eV_per_atom": 0.03, "energy_above_hull_meV_per_atom": 69, "cohesive_energy_eV_per_atom": 3.23, "band_gap_eV": 0.0, "states_at_fermi_level_per_eV_per_atom": 0.25, "unenhanced_sommerfeld_coefficient_mJ_per_K2_per_mol_of_atoms": 0.6, "density_g_per_cm3": 9.5, "volume_Å3_per_atom": 15.28, "magnetic_order": "none", "dimensions_of_bonding": 3, "is_polar": false, "nearest_neighbours_Å": {"Cu–Ag": 2.71, "Cu–In": 2.71}, "neighbours": {"Cu": "4 In at 2.71 Å, 4 Ag at 2.71 Å and 6 Cu at 3.13 Å", "Ag": "8 Cu at 2.71 Å and 6 In at 3.13 Å", "In": "8 Cu at 2.71 Å and 6 Ag at 3.13 Å"}, "lowest_mixture_of_other_formulas": [{"formula": "Cu7In3", "space_group": "P-1", "share_of_atoms": 0.556, "formation_energy_eV_per_atom": -0.038, "structure_is_from": "the Materials Project"}, {"formula": "Ag3In", "space_group": "Pmmn", "share_of_atoms": 0.333, "formation_energy_eV_per_atom": -0.054, "structure_is_by_analogy": true}, {"formula": "Cu", "share_of_atoms": 0.111}], "energy_above_that_mixture_meV_per_atom": 69}, "structure": {"cell": {"a": 6.253}, "sites": [["Cu", "8c", 0.25, 0.25, 0.25], ["Ag", "4a", 0, 0, 0], ["In", "4b", 0.5, 0.5, 0.5]], "relaxed_in": "r²SCAN", "before_relaxation": {"source": "a calculated one from the Alexandria database", "space_group": "Fm-3m", "cell": {"a": 6.336}, "sites": [["Cu", "8c", 0.25, 0.25, 0.25], ["Ag", "4a", 0, 0, 0], ["In", "4b", 0.5, 0.5, 0.5]]}}, "notes_on_the_results": {"notes": ["No lower state came from starting with parallel spins."]}, "run_times": {"relaxation_and_ground_state": ["The learned potential PET-MAD, first guess at the structure, which DFT may not use (4 atoms): 14 s on 4 vCPUs (Intel Xeon).", "r²SCAN single point, 4 runs (4 atoms): from 5 s (8×8×8 k-mesh, light settings) to 7 s (8×8×8 k-mesh, spin-polarised, light settings) on 4 vCPUs (Intel Xeon), summing to 26 s.", "r²SCAN relaxation, 2 runs (4 atoms, 4 steps): 9 s (9×9×9 k-mesh) and 20 s (15×15×15 k-mesh) on 4 vCPUs (Intel Xeon).", "r²SCAN single point with band energies (4 atoms, 9×9×9 k-mesh, bands at 132 k-points): 8 s on 4 vCPUs (Intel Xeon).", "Together these used 5.1 vCPU-minutes."]}}